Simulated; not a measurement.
{"formula": "SrSiO3", "space_group": "P-1", "property": "point defect", "of": {"defect": "interstitial H"}, "method": {"name": "DD-RSH-CAM supercell at one k-point, with the atoms held where r²SCAN left them after a search in PBEsol, and corrected for its size", "program": "VASP 6.6.1, with our DFT code for the band gap and the permittivities, and pydefect 0.10.1 for the correction", "known_error": "Hydrogen's levels were 0.13 eV from measured ones on average in eight semiconductors, though in wide gaps it came out deep where a shallow state is also seen."}, "notes": ["Charges from +1 to −1 were calculated, in a supercell of 90 atoms whose images lie 11.0 Å apart. There, at one mean-value k-point, away from Γ, VASP relaxed eleven defect structures with PBEsol, and then, with r²SCAN, the best at each charge that the defect held. A relaxation stops, often at its first step in the second functional, once it is predicted to gain under 4 meV more in the first or 8 meV in the second, and that gain is counted. One that runs out of steps may have up to 50 meV left. The size correction (after Kumagai and Oba) uses a static permittivity of 7.7 to 8.3 by axis.", "Only its likeliest places were calculated, so a lower one may have been missed. Only the nearest neighbours are listed, so longer bonds may be left out.", "In our tests on nine oxides of Zn, Cd or main-group metals, DD-RSH-CAM's gap was always wider than the measured one, by 0.7 eV on average. So this gap may be too wide, and levels may lie nearer one edge or both than is given.", "The remaining notes are on the crystal's structure and ground state.", "A real form can lie above another if it is made at high pressure or temperature. DFT can also misrank two forms, as r²SCAN puts rutile above anatase, and hcp Co above bcc.", "The gap in r²SCAN is typically 20 to 30% too narrow, by our tests."], "caution": "The crystal's structure or ground state is in some doubt; see the notes after the results.", "structure": {"cell": {"a": 6.944, "b": 6.957, "c": 9.705, "alpha": 69.54, "beta": 83.24, "gamma": 75.49}, "sites": [["Sr", "2i", 0.0789, 0.4124, 0.3373], ["Sr", "2i", 0.2402, 0.251, 0.9976], ["Sr", "2i", 0.4127, 0.7704, 0.349], ["Si", "2i", 0.0445, 0.0179, 0.7044], ["Si", "2i", 0.2691, 0.7698, 0.9786], ["Si", "2i", 0.3849, 0.6636, 0.7071], ["O", "2i", 0.0318, 0.7413, 0.3943], ["O", "2i", 0.1335, 0.6034, 0.0554], ["O", "2i", 0.1363, 0.1009, 0.2611], ["O", "2i", 0.1373, 0.9937, 0.862], ["O", "2i", 0.2342, 0.8939, 0.622], ["O", "2i", 0.2731, 0.4756, 0.7377], ["O", "2i", 0.3822, 0.8371, 0.0824], ["O", "2i", 0.4254, 0.3718, 0.4004], ["O", "2i", 0.4403, 0.6866, 0.8612]], "relaxed_in": "r²SCAN", "starting_structure": "a calculated one from the Materials Project"}, "values": {"host_band_gap_eV": 8.56, "stable_charges": [1, -1], "transition_levels": [{"charges": "+1/-1", "above_valence_band_eV": 6.04, "below_conduction_band_eV": 2.52}]}, "ground_state": {"method": "r²SCAN", "program": "our DFT code", "energy_above_hull_meV_per_atom": 16, "magnetic_order": "none"}, "notes_on_the_results": {"notes": ["VASP then ran DD-RSH-CAM on three of the defect's structures and on the perfect cell, with the atoms held. Those are the states that were stable in r²SCAN or might become so, and the hybrid hasn't tested any other charge. The valence-band top is the perfect cell's highest level, moved by r²SCAN's step from its k-point to the true top, and the gap of 8.6 eV is DD-RSH-CAM's by our DFT code. DD-RSH-CAM's share of exact exchange falls from 100% at short range to 37% at long range, which is the inverse of the crystal's electronic permittivity, and is half way between at 0.3 Å.", "As the Fermi level rises through the gap, the defect's charge goes from +1 to −1. (+1/−1) lies 6.04 eV above the valence-band top and 2.52 eV below the conduction-band bottom. It takes more than one electron at once (negative U), and there the charge 0 lies 1.04 eV higher.", "Counting from the valence-band top, the study from r²SCAN's energies, in HSE06's gap of 6.2 eV, has (+1/−1) at 4.15 eV. That puts (+1/−1) 2.04 eV below HSE06's conduction-band bottom.", "At a charge of +1, it has 1 O at 1.03 Å. At a charge of −1, it has 1 Si at 1.67 Å and 1 Sr at 2.45 Å.", "The remaining notes are on the crystal's structure and ground state.", "The crystal lies 16 meV per atom above another structure of this formula, a measured one (COD 2006166) in space group C2/c."]}, "run_times": {"this_property": ["Our DFT code, r²SCAN DFPT permittivity and Born charges with their ground state (30 atoms, 24 k-points, further k-points of its own for the field's response): 28 s on 16 vCPUs (AMD EPYC).", "Our DFT code, RPA@r²SCAN dielectric matrix at one q-point with its ground state (30 atoms, 2 k-points, 1,773 empty bands, 150 eV screening cutoff): 1.7 min on 16 vCPUs (AMD EPYC).", "Our DFT code, DD-RSH-CAM single point (30 atoms, 18 k-points): 2.1 min on 16 vCPUs (AMD EPYC).", "Our DFT code, DD-RSH-CAM's screened stand-in single point with band energies (30 atoms, 18 k-points, bands at 3 k-points): 4.1 min on 16 vCPUs (AMD EPYC).", "Our DFT code, r²SCAN single point (30 atoms, 24 k-points): 8 s on 16 vCPUs (AMD EPYC).", "Our DFT code, HSE06 single point with band energies (30 atoms, 18 k-points, bands at 3 k-points): 2.3 min on 16 vCPUs (AMD EPYC).", "Our DFT code, r²SCAN single point with band energies (30 atoms, 60 k-points, bands at 4 k-points): 12 s on 16 vCPUs (AMD EPYC).", "Our DFT code, r²SCAN DFPT Γ-point phonons, permittivity and Born charges with their ground state (30 atoms, 24 k-points, further k-points of its own for the field's response): 94 s on 16 vCPUs (AMD EPYC).", "pydefect, finite-size charge corrections, 13 runs: 2 to 4 s each on 4 vCPUs (AMD EPYC), summing to 33 s.", "Its runs, timed or not, include those on the perfect crystal, and the semilocal search for the defect's structures."]}}